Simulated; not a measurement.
{"subject": "a clean grain boundary", "material": "SnO2 (rutile)", "boundary": "Σ17 (410)[001] symmetric tilt boundary", "method": "Plane-wave PAW DFT in our DFT code, at 0 K, without vibrations or spin–orbit coupling. The cell is a periodic bicrystal of 162 atoms, with two equivalent boundaries about 16 Å apart. r²SCAN relaxed its atoms (to 0.01 eV/Å, from a shaken start in place of the program's test for saddles) and its third vector, with the other two held at r²SCAN's bulk lattice. The boundary's energy is the bicrystal's excess over the perfect crystal, on the same k-points in the plane. The work of separation is the energy to part one boundary into two faces in the same repeat, so it has no plastic work and no larger reconstruction. The faces are as the cut leaves them, and may keep part of the boundary. r²SCAN relaxed the faces on a coarser mesh, and their energy is on the bicrystal's. The values in HSE06 and PBEsol are single points on r²SCAN's structures, scaled evenly to each method's own bulk volume. The bicrystal's mesh has 8 k-points (5 in HSE06), a Gaussian smearing of 0.01 eV is extrapolated to none, and the smooth cutoff's middle is 540 eV in r²SCAN, 510 eV in HSE06 and 510 eV in PBEsol. The search for lower electronic states was on for these energies.", "search": "Potentials only proposed the structures. 4,931 trials, many with annealing, varied the grains' slide and the boundary's number of atoms, in one coincidence cell alone, at the crystal's own composition. Most ran on the learned potential NEP89, and the learned potential PET-MAD ranked the best. The first two searches, which were independent, ended on the same energy. r²SCAN relaxed 3 candidates, and this is the lowest that ended soundly, or the simplest within 0.003 J/m² plus 0.7% of it. The cut is the weakest that the potential found among 63 flat and wavy ones.", "lab_check": "Too few measurements could be compared to pass or fail our energies of oxides' boundaries. The mean error of r²SCAN was 0.83 J/m² for 2 loosely measured polycrystals, MgO and Al₂O₃ (45% of their size). Two or three ordered boundaries stood for each.", "our_tests": "These are of samples from all our crystals. Of 62 boundaries searched again, about three times as long and from other seeds, 4 fell by 3 to 5% in energy and no other by over 1%. In 30, grains 1.7 times as thick changed the energy by 1.3% on average (at most 6.5%), and the excess volume by 0.03 Å (10% of its mean). Relaxing 13 again, with no symmetry and the program's own tolerances and test for saddles, left 12 within 0.5%, while one grain of the other transformed. On six, VASP's r²SCAN was within 3% of our DFT code's in the work of separation, and in the energy within 4%, or 0.003 J/m² for a twin of 0.02.", "doubts": ["Its work of separation is an upper bound, as a larger repeat or a further search may find a weaker cut.", "Some of these results are doubtful; see the notes after them."], "geometry": {"relation": "The upper grain is the lower one turned by 180° about the boundary's normal.", "disorientation_deg": 28.1, "lower_grain's_directions": {"x": "[001]", "y": "[1-40]"}, "r²SCAN_lattice_constants_A": [4.76, 4.76, 3.201], "in_series": ["symmetric tilt about [001], at 28.1° (the tilt angle, which is 0° on (100))", "twins by 180° about the boundary's normal"]}, "boundary_energy_J_m2": {"r²SCAN": 1.621, "HSE06": 1.612, "PBEsol": 1.423}, "work_of_separation_J_m2": {"r²SCAN": 1.57, "HSE06": 1.3, "PBEsol": 1.36}, "agreement": "The methods agree on the sign of the boundary's energy, and span 12% of r²SCAN's value. The methods agree on the sign of the work of separation, and span 17% of r²SCAN's value.", "r²SCAN_plain_faces": {"about": "r²SCAN relaxed the perfect crystal's slab, 14 Å thick or more and in its smallest repeat, at the flat cut on this plane that the potential found weakest. Where the grains' planes differ, it's the mean of their two slabs. Those faces may be polar, and then lie far above the reconstructed ones that a real crystal would have. The work to those faces is the work of that cleaving less the boundary's energy.", "work_of_cleaving_the_perfect_crystal_J_m2": 4.64, "work_of_separation_to_those_faces_J_m2": 3.02}, "r²SCAN_form": {"about": "A bond joins unlike atoms within 2.58 Å, so any between like atoms go uncounted. An atom is disturbed if its nearest shells, of twelve or more atoms, lie, as a root mean square, over a tenth of the shortest bond from their places in either grain. A hole's radius is the distance from its middle to the nearest nucleus. Counts are for one boundary.", "excess_volume_A3_per_A2": 0.31, "repeat_in_coincidence_cells": 1, "repeat's_area_A2": 62.8, "the_boundary's_plane_is": "no mirror or glide plane", "disturbed_atoms_per_nm2": 58.9, "net_bonds_missing_per_nm2": 1.6, "bonds_cut_in_separation_per_nm2": 14.3, "shortest_distances_A": {"bicrystal": {"O–O": 2.54, "O–Sn": 1.99, "Sn–Sn": 3.04}, "bulk": {"O–O": 2.61, "O–Sn": 2.06, "Sn–Sn": 3.2}}, "roomiest_hole's_radius_A": {"bicrystal": 2.34, "bulk": 1.9}}, "r²SCAN_sites": {"about": "The 12 most disturbed of the boundary's unlike sites, and then the bulk's.", "columns": ["element", "height_over_the_boundary_A", "in_each_repeat", "bonds", "shortest_bond_A", "mean_bond_A", "voronoi_volume_A3", "bader_charge_e"], "rows": [["O", -0.2, 1, 3, 2.0, 2.12, 15.3, -1.28], ["O", 0.99, 1, 2, 2.02, 2.02, 18.9, -1.24], ["O", 0.53, 1, 3, 2.02, 2.07, 13.8, -1.29], ["O", -0.22, 1, 3, 2.04, 2.1, 17.0, -1.27], ["O", -1.32, 1, 3, 2.0, 2.09, 13.8, -1.25], ["O", -0.79, 1, 3, 2.01, 2.09, 12.7, -1.3], ["Sn", -1.16, 1, 6, 2.01, 2.06, 9.0, 2.58], ["O", -2.59, 1, 3, 2.03, 2.09, 15.1, -1.26], ["O", -0.98, 1, 3, 2.03, 2.16, 16.2, -1.27], ["Sn", 0.2, 1, 6, 2.0, 2.08, 9.4, 2.58], ["Sn", -1.45, 1, 6, 2.0, 2.08, 9.2, 2.58], ["O", 1.45, 1, 3, 2.03, 2.07, 12.6, -1.31], ["Sn", "bulk", null, 6, 2.06, 2.06, 9.0, 2.63], ["O", "bulk", null, 3, 2.06, 2.06, 13.6, -1.31]]}, "band_edges_eV": {"about": "The bicrystal's levels are of its sampled k-points alone, which can miss their extremes by tenths of an eV, and a level within about 0.05 eV of an edge can't be told from it. The grains' edges are the perfect crystal's, aligned by the potentials at the atoms in their middles, and where the grains differ, the edge nearer to midgap is taken, and their offset alone narrows the cell's gap. A level beyond its edge, or a gap wider than the crystal's, comes from that sampling or the thin grains, and means only that no level was found in the gap there.", "r²SCAN": {"gap": 0.99, "the_perfect_crystal's_gap": 1.78, "highest_filled_level_over_the_valence_edge": 0.16, "lowest_empty_level_over_the_conduction_edge": 0.05, "upper_grain's_edges_over_the_lower's": 0.67}, "HSE06": {"gap": 2.03, "the_perfect_crystal's_gap": 2.93, "highest_filled_level_over_the_valence_edge": 0.22, "lowest_empty_level_over_the_conduction_edge": 0.03, "upper_grain's_edges_over_the_lower's": 0.72}, "PBEsol": {"gap": 0.37, "the_perfect_crystal's_gap": 0.92, "highest_filled_level_over_the_valence_edge": 0.06, "lowest_empty_level_over_the_conduction_edge": 0.12, "upper_grain's_edges_over_the_lower's": 0.61}}, "r²SCAN_other_forms": [{"repeat_in_coincidence_cells": 1, "boundary_energy_J_m2": 1.624, "excess_volume_A3_per_A2": 0.08}, {"repeat_in_coincidence_cells": 1, "boundary_energy_J_m2": 1.629, "excess_volume_A3_per_A2": 0.08}], "r²SCAN_structure": {"about": "The relaxed bicrystal, in Cartesian Å. One boundary lies at z = 15.90, and the other at about -1.", "cell": [[3.201, 0.0, 0.0], [0.0, 19.624, 0.0], [-1.578, -9.486, 31.797]], "atoms": ["O 1.85 12.03 0.14", "Sn 1.30 0.55 0.32", "O 0.16 14.45 0.48", "O 1.69 3.98 0.59", "Sn 3.09 8.09 0.60", "O 2.98 1.59 1.14", "Sn 1.70 15.48 1.23", "O 0.01 9.95 1.49", "O 0.04 16.69 1.75", "O 1.55 7.62 1.81", "Sn 0.03 3.49 1.82", "O 1.52 18.98 1.92", "Sn 1.63 11.09 2.07", "O 0.00 5.31 2.78", "O 0.04 12.20 2.79", "O 1.59 2.93 3.02", "O 1.65 14.54 3.02", "Sn -0.06 18.38 3.03", "Sn 1.60 6.42 3.47", "O 1.61 10.04 3.96", "O -0.03 0.56 4.02", "O 1.56 17.66 4.10", "Sn 0.04 13.79 4.12", "O 0.00 7.51 4.16", "Sn 1.58 1.73 4.66", "Sn 0.01 9.34 5.09", "O 1.59 5.32 5.20", "O 1.63 13.09 5.21", "O 0.01 15.54 5.21", "O -0.02 2.83 5.37", "Sn 1.61 16.66 5.89", "O 1.60 8.65 6.24", "O 0.01 11.00 6.30", "Sn -0.01 4.66 6.31", "O 1.59 0.65 6.41", "O 0.00 -1.81 6.51", "Sn 1.61 12.06 7.04", "O -0.01 6.43 7.37", "O 1.59 4.02 7.44", "Sn 0.00 0.00 7.53", "O 1.61 15.61 7.62", "O 0.01 13.20 7.68", "Sn 1.59 7.57 8.01", "O 0.00 1.81 8.55", "O 1.61 -0.65 8.65", "Sn 0.01 14.96 8.75", "O -0.01 8.62 8.76", "O 1.60 10.98 8.81", "Sn 1.60 2.96 9.17", "O 0.02 -2.83 9.68", "O 1.57 6.53 9.85", "O -0.01 4.08 9.85", "O 1.61 14.31 9.86", "Sn -0.01 10.29 9.96", "Sn 1.62 -1.73 10.39", "O 0.00 12.11 10.89", "Sn -0.04 5.83 10.93", "O 1.64 1.97 10.96", "O 0.03 -0.56 11.03", "O 1.59 9.58 11.10", "Sn 1.60 13.20 11.59", "Sn 0.06 1.25 12.02", "O 1.55 5.08 12.04", "O 1.61 -2.93 12.04", "O -0.04 7.42 12.26", "O 0.00 14.31 12.28", "Sn 1.57 8.53 12.99", "O 1.69 0.65 13.13", "Sn -0.03 -3.49 13.23", "O 1.65 12.01 13.24", "O -0.04 2.93 13.30", "O -0.01 9.67 13.57", "Sn 1.50 4.15 13.83", "O 0.22 -1.59 13.92", "Sn 0.11 11.54 14.45", "O 1.51 -3.98 14.46", "O -0.16 5.17 14.58", "Sn 1.90 -0.55 14.74", "O 1.35 7.59 14.92", "O -0.29 13.47 15.10", "O 0.37 0.40 15.68", "O 1.86 10.95 15.70", "Sn -0.44 6.73 16.09", "Sn 1.19 14.39 16.10", "O 2.07 -1.65 16.43", "O -0.76 3.29 16.89", "O 1.11 5.77 16.89", "O -0.51 -4.41 17.13", "O 0.86 12.77 17.35", "Sn 0.53 -0.76 17.44", "Sn -0.80 11.49 17.70", "O -0.65 7.92 17.83", "Sn 0.85 3.87 17.99", "O 0.80 10.29 18.15", "O 2.18 0.12 18.36", "O 0.76 -2.41 18.57", "Sn -0.80 -3.59 19.06", "Sn 0.90 8.45 19.10", "O -0.75 4.63 19.15", "O 0.75 2.25 19.36", "O -0.76 12.37 19.54", "O 0.83 -4.77 19.60", "Sn -0.86 1.19 20.11", "O 0.85 6.75 20.24", "O -0.73 9.12 20.24", "Sn 0.84 13.07 20.61", "O 0.73 0.02 20.76", "O -0.83 -2.49 20.80", "Sn -0.76 5.60 20.92", "O 0.85 11.24 21.53", "O 0.83 4.53 21.69", "O -0.77 -5.84 21.69", "Sn 0.77 -1.74 21.86", "O -0.82 2.17 21.89", "Sn -0.75 10.08 22.11", "O 0.85 8.96 22.75", "O -0.76 6.57 22.76", "O 0.80 -3.58 22.82", "Sn 0.78 2.91 22.97", "O -0.83 -1.04 22.97", "Sn -0.79 -4.74 23.43", "O -0.75 11.18 23.88", "Sn 0.84 7.23 23.88", "O 0.82 -5.90 24.03", "O -0.82 3.56 24.09", "O 0.78 1.18 24.10", "Sn -0.83 0.05 24.74", "O -0.76 7.96 24.96", "Sn 0.85 11.88 24.99", "O -0.81 -3.64 25.16", "O 0.79 5.61 25.16", "O 0.78 -1.10 25.32", "Sn -0.82 4.54 25.93", "O -0.75 -6.99 26.05", "O 0.89 10.12 26.09", "Sn 0.79 -2.93 26.24", "O 0.77 3.39 26.61", "O -0.85 1.02 26.61", "Sn -0.71 8.95 26.75", "O 0.79 -4.72 27.25", "O -0.82 -2.23 27.31", "O 0.88 7.88 27.49", "O -0.83 5.51 27.70", "Sn 0.73 1.69 27.75", "Sn -0.78 -5.90 27.79", "O 0.86 -7.08 28.28", "O -0.56 10.02 28.49", "O 0.82 -0.15 28.70", "Sn 0.78 6.27 28.86", "O -0.93 2.22 29.02", "Sn -0.78 -1.35 29.15", "Sn 1.10 -8.73 29.41", "O 0.76 -2.63 29.51", "O -1.07 -5.08 29.72", "O 0.52 4.37 29.96", "O -0.81 6.85 29.96", "O -0.45 -7.84 30.42", "Sn 0.43 -4.25 30.75", "Sn -1.14 3.40 30.76", "O -0.24 -0.81 31.15", "O 1.25 9.73 31.17", "O -1.29 -3.33 31.75"]}, "notes_on_the_results": {"doubts": ["Few or none of the search's random starts led straight to this form, so a lower one may well exist.", "The grains are distorted even in their middles (an atom's neighbours lie up to 0.14 Å from their places), so the two boundaries interact. ", "Its other forms may differ from it only in their grains' thickness."]}, "run_times": ["search for the boundary's low forms, on the learned potential NEP89 (in LAMMPS) and the learned potential PET-MAD, 4 runs: 1,748 to 2,324 s each on 16 vCPUs (AMD EPYC).", "r²SCAN relaxation of the bulk, in our DFT code (6 atoms): 7 s on 16 vCPUs (AMD EPYC).", "r²SCAN relaxation of one form of the boundary, with single points of it and of the perfect crystal, in our DFT code, 3 runs (162 to 168 atoms): 214 to 455 s each on 16 vCPUs (Intel Xeon).", "r²SCAN single points of the bicrystal and the perfect crystal, in our DFT code (162 atoms): 404 s on 16 vCPUs (AMD EPYC).", "search for the weakest cut, on the learned potential PET-MAD (162 atoms): 309 s on 16 vCPUs (AMD EPYC).", "r²SCAN relaxation and single point of the cleaved cell, in our DFT code, 2 runs (78 to 162 atoms): 42 to 70 s each on one H100.", "HSE06 relaxation of the bulk, in our DFT code (6 atoms): 44 s on 16 vCPUs (AMD EPYC).", "HSE06 single points of the bicrystal and the perfect crystal, in our DFT code (162 atoms): 79 s on one H100.", "HSE06 single point of the cleaved cell, in our DFT code (162 atoms): 74 s on one H100.", "PBEsol relaxation of the bulk, in our DFT code (6 atoms): 8 s on 16 vCPUs (AMD EPYC).", "PBEsol single points of the bicrystal and the perfect crystal, in our DFT code (162 atoms): 19 s on one H100.", "PBEsol single point of the cleaved cell, in our DFT code (162 atoms): 21 s on one H100.", "r²SCAN single points of the bicrystal and the perfect crystal, in our DFT code, 2 runs (162 to 168 atoms): 18 to 20 s each on one H100.", "search for the perfect crystal's weakest flat cut, on the learned potential PET-MAD (78 atoms): 158 s on 8 vCPUs (AMD EPYC)."]}